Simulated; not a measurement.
{"material": "amorphous Si₅₅B₃₈K₇ oxide", "family": "silicate glasses and oxynitrides", "design": {"base": "Si", "second": "B", "second_percent": 38, "third": "K", "third_percent": 7, "fourth": null, "fourth_percent": 0, "nitrogen": 0}, "nominal_atomic_percent": {"B": 14.05, "K": 2.59, "O": 63.03, "Si": 20.33}, "method": "One cell of this glass, which learned potentials quenched from the melt and DFT then relaxed. One cell's values scatter about the glass's. Springs kept the hot anions from pairing. So fast a quench leaves more disorder than a real glass has, and the composition may really crystallise or unmix. VASP then calculated the cells in r²SCAN+rVV10 at one k-point, without spin. A cell counts as relaxed if no force is over 0.15 eV/Å. A learned potential proposes how the ions follow a strain or a field, and directions in which it slides are pinned. That can leave one cell's modulus a fifth too high. The moduli are Voigt's averages, an upper bound. Neighbours are counted within 1.32 times the cation's usual distance to its three nearest anions, and their means are over the cations. The mean bond length averages each kind of bond's median. The formation energy is from the elements' crystals and molecules, whose runs had their own cutoff and k-meshes, with no correction. The electrons' responses are plain r²SCAN's. The spectrum is of independent electrons on a finer mesh, with the empty bands raised by HSE06's shift. Tauc's line is fitted where α is 30,000 to 200,000 per cm, and no gap is given where it ends well below the cells' lowest transitions. The index is at 633 nm, from ε∞ in a finite field, with that spectrum's dispersion.", "check_against_measurements": {"summary": "Against measurements on dense films and bulk glasses of oxides and oxynitrides, this method's mean error, and its root-mean-square error in a change, were: density 1% low and 5% (45 cases); Young's modulus 18% low and 21% (29 cases); index 1% high and 3% (34 cases); dielectric constant κ 3% low and 37% (76 cases); Tauc gap 13% low and 23% (31 cases, and 1 with no value). Over amorphous materials of all sorts, they were 1% high and 2% for 50 bond lengths, and 1% high and 13% for 53 coordination numbers. No formation energy or thermal conductivity was compared.", "properties": {"density": {"bar": "met", "least_change_taken_as_resolved": "12%"}, "Young's modulus": {"bar": "missed, with an error in a change of 21% (23% among films), against a bar of 11% and 64% for predicting no change", "least_change_taken_as_resolved": "26%"}, "refractive index": {"bar": "missed, with an error in a change of 4.1% among films, against a bar of 3.5% and 19% for predicting no change", "least_change_taken_as_resolved": "7%"}, "dielectric constant κ": {"bar": "missed, with an error in a change of 37% (45% among films), against a bar of 15% and 90% for predicting no change", "least_change_taken_as_resolved": "57%"}, "Tauc gap": {"bar": "missed, with an error in a change of 23%, against a bar of 9% and 39% for predicting no change", "least_change_taken_as_resolved": "26%"}, "mean bond length": {"bar": "missed, with an error in a change of 2.7% among films, against a bar of 2% and 22% for predicting no change", "least_change_taken_as_resolved": "4%"}, "mean coordination number": {"bar": "missed, with an error in a change of 13% (15% among films), against a bar of 10% and 69% for predicting no change", "least_change_taken_as_resolved": "17%"}}}, "atoms_in_the_cell": {"B": 15, "K": 3, "O": 64, "Si": 20}, "density_g_per_cm3": 2.14, "youngs_modulus_gpa": 41.252, "mean_coordination": 3.842, "mean_bond_length_angstrom": 1.738, "formation_energy_ev_per_atom": -2.774, "static_dielectric_constant": 4.752, "refractive_index": 1.471, "tauc_gap_ev": 7.669, "bulk_modulus_gpa": 26.084, "shear_modulus_gpa": 16.682, "electronic_dielectric_constant": 2.141, "hse06_gap_between_levels_at_gamma_ev": 5.742, "failures": [], "structure_from_the_learned_potential": {"cubic_cell_side_angstrom": 11.338, "positions_angstrom": {"B": [[2.521, 5.828, 4.698], [2.654, 2.266, 4.493], [2.637, 8.041, 7.657], [2.671, 5.638, 6.985], [6.076, 10.443, 5.626], [7.144, 10.587, 9.383], [8.959, 11.085, 7.862], [6.606, 6.348, 9.687], [0.996, 4.162, 4.992], [6.96, 2.005, 2.188], [5.067, 2.751, 7.737], [9.597, 4.609, 0.909], [4.902, 2.831, 5.166], [1.94, 0.068, 5.463], [9.422, 2.479, 2.344]], "K": [[10.741, 8.047, 9.25], [5.266, 7.24, 4.626], [4.617, 3.671, 0.373]], "O": [[7.061, 6.875, 8.493], [6.888, 4.986, 6.661], [7.848, 8.185, 4.381], [11.26, 3.634, 5.616], [11.069, 1.41, 10.867], [2.402, 4.381, 7.43], [10.161, 3.069, 3.407], [2.251, 6.721, 7.67], [8.193, 9.998, 2.507], [8.927, 5.059, 8.415], [6.331, 9.635, 9.891], [10.041, 6.816, 3.995], [0.743, 6.532, 10.676], [4.546, 2.823, 6.484], [6.828, 5.021, 9.983], [8.257, 10.203, 8.654], [2.062, 3.497, 4.425], [1.947, 10.856, 10.266], [5.998, 7.117, 10.616], [4.021, 2.253, 4.301], [5.458, 9.005, 1.011], [8.016, 2.177, 2.893], [8.791, 6.768, 6.387], [10.15, 5.518, 1.763], [3.585, 8.9, 10.563], [3.665, 8.514, 6.913], [6.378, 2.472, 7.921], [1.588, 2.558, 9.224], [5.764, 10.936, 6.876], [8.252, 2.836, 9.737], [1.857, 1.19, 4.671], [1.927, 8.839, 8.532], [7.953, 8.563, 0.28], [2.234, 1.69, 0.311], [9.265, 3.351, 1.21], [10.19, 1.218, 5.371], [2.504, 5.523, 1.096], [5.935, 1.877, 1.52], [0.74, 3.878, 11.332], [0.78, 10.682, 5.63], [0.829, 7.083, 2.514], [9.265, 5.058, 10.978], [5.038, 9.668, 5.23], [7.249, 10.679, 4.954], [6.046, 3.432, 4.694], [6.888, 0.557, 9.669], [2.784, 4.758, 10.026], [9.775, 10.046, 4.597], [8.646, 1.076, 7.823], [9.969, 1.204, 1.969], [7.7, 5.534, 4.315], [3.064, 6.253, 3.535], [8.625, 3.335, 5.559], [9.989, 10.581, 7.132], [4.222, 3.004, 8.791], [10.008, 8.225, 1.759], [3.356, 5.785, 5.785], [9.713, 10.494, 0.352], [1.184, 5.528, 4.918], [3.338, 10.65, 1.177], [3.896, 10.53, 8.418], [3.14, 8.059, 1.731], [0.737, 11.092, 1.272], [3.077, 11.083, 6.074]], "Si": [[1.022, 2.399, 10.759], [7.525, 1.752, 8.786], [2.1, 0.067, 0.464], [10.66, 0.426, 0.793], [1.581, 5.295, 11.059], [2.874, 9.834, 9.423], [2.336, 6.73, 2.145], [8.982, 9.347, 1.247], [8.264, 9.756, 4.104], [7.33, 4.234, 5.269], [4.217, 10.144, 6.789], [2.72, 3.66, 8.841], [3.857, 9.153, 0.805], [10.042, 2.768, 4.963], [7.933, 5.926, 7.477], [10.582, 6.888, 2.456], [8.365, 4.43, 9.818], [8.64, 6.814, 4.754], [6.425, 8.606, 11.112], [10.536, 11.017, 5.652]]}}, "structure_relaxed_by_dft": {"cubic_cell_side_angstrom": 11.311, "positions_angstrom": {"B": [[2.531, 5.824, 4.708], [2.636, 2.244, 4.432], [2.655, 8.045, 7.67], [2.692, 5.636, 6.995], [6.082, 10.436, 5.624], [7.117, 10.527, 9.331], [8.938, 11.016, 7.809], [6.589, 6.309, 9.689], [0.992, 4.151, 4.994], [6.909, 1.934, 2.196], [5.059, 2.716, 7.707], [9.571, 4.604, 0.904], [4.884, 2.808, 5.128], [1.937, 0.055, 5.407], [9.344, 2.482, 2.35]], "K": [[10.705, 8.068, 9.328], [5.24, 7.273, 4.606], [4.695, 3.641, 0.352]], "O": [[7.032, 6.843, 8.49], [6.847, 4.978, 6.633], [7.819, 8.167, 4.338], [11.227, 3.617, 5.616], [11.028, 1.432, 10.863], [2.404, 4.374, 7.42], [10.11, 3.066, 3.403], [2.297, 6.717, 7.7], [8.138, 9.984, 2.467], [8.901, 5.033, 8.368], [6.292, 9.578, 9.833], [10.026, 6.804, 3.99], [0.799, 6.569, 10.712], [4.542, 2.761, 6.45], [6.832, 4.981, 9.98], [8.229, 10.133, 8.6], [2.047, 3.48, 4.408], [1.915, 10.858, 10.274], [5.977, 7.07, 10.627], [4.005, 2.237, 4.253], [5.456, 9.006, 1.009], [7.944, 2.188, 2.914], [8.745, 6.767, 6.364], [10.127, 5.509, 1.758], [3.578, 8.921, 10.54], [3.693, 8.525, 6.932], [6.377, 2.467, 7.907], [1.57, 2.557, 9.215], [5.772, 10.912, 6.89], [8.266, 2.801, 9.703], [1.847, 1.151, 4.573], [1.916, 8.852, 8.517], [7.938, 8.543, 0.245], [2.223, 1.72, 0.34], [9.179, 3.362, 1.219], [10.165, 1.196, 5.344], [2.542, 5.49, 1.115], [5.899, 1.753, 1.513], [0.728, 3.901, 0.004], [0.788, 10.629, 5.585], [0.838, 7.065, 2.503], [9.285, 5.04, 10.925], [5.024, 9.693, 5.208], [7.26, 10.661, 4.952], [6.015, 3.438, 4.662], [6.886, 0.528, 9.638], [2.793, 4.738, 10.013], [9.767, 10.006, 4.522], [8.634, 1.039, 7.785], [9.875, 1.198, 1.967], [7.685, 5.515, 4.289], [3.066, 6.252, 3.54], [8.589, 3.311, 5.562], [9.961, 10.508, 7.069], [4.212, 2.974, 8.764], [9.974, 8.209, 1.758], [3.375, 5.788, 5.791], [9.706, 10.465, 0.338], [1.198, 5.516, 4.944], [3.33, 10.65, 1.199], [3.86, 10.574, 8.407], [3.144, 8.051, 1.725], [0.724, 11.102, 1.313], [3.07, 11.089, 6.056]], "Si": [[1.009, 2.417, 10.752], [7.522, 1.726, 8.753], [2.087, 0.096, 0.498], [10.616, 0.44, 0.808], [1.608, 5.297, 11.054], [2.85, 9.859, 9.412], [2.349, 6.717, 2.142], [8.955, 9.327, 1.225], [8.241, 9.737, 4.063], [7.304, 4.218, 5.246], [4.208, 10.163, 6.786], [2.716, 3.641, 8.826], [3.852, 9.159, 0.81], [10.01, 2.752, 4.961], [7.896, 5.912, 7.452], [10.566, 6.875, 2.449], [8.371, 4.397, 9.782], [8.615, 6.801, 4.729], [6.4, 8.577, 11.075], [10.519, 10.964, 5.599]]}}, "run_times": ["melt and quench on the learned potential PET-MAD-S 1.6 (with VASP's single points, to correct its pressure), 6 runs (97 to 102 atoms): 4,079 to 6,025 s each on 4 vCPUs (AMD EPYC, Intel Xeon).", "r²SCAN+rVV10 relaxation in VASP, 6 runs (97 to 102 atoms): 305 to 614 s each on 16 vCPUs (AMD EPYC, Intel Xeon).", "r²SCAN response to a field in VASP, 4 runs (97 to 102 atoms): 855 to 1,726 s each on 16 vCPUs (AMD EPYC, Intel Xeon).", "r²SCAN response to a field in VASP (again, by damped steps, as the Born charges had missed their sum rule), 3 runs (97 to 102 atoms): 949 to 1,409 s each on 16 vCPUs (AMD EPYC, Intel Xeon).", "r²SCAN+rVV10 force constants in VASP, 4 runs (97 to 102 atoms): 455 to 861 s each on 16 vCPUs (AMD EPYC).", "r²SCAN+rVV10 elastic constants in VASP, 6 runs (97 to 102 atoms): 693 to 1,044 s each on 16 vCPUs (AMD EPYC, Intel Xeon).", "HSE06 levels in VASP, 4 runs (97 to 102 atoms): 126 to 183 s each on 16 vCPUs (AMD EPYC, Intel Xeon).", "r²SCAN optical spectrum in VASP, 4 runs (97 to 102 atoms): 366 to 497 s each on 16 vCPUs (AMD EPYC, Intel Xeon)."]}